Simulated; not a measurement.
{"property": "binding of a point defect to a dislocation", "host": "SiC", "host_structure": "4H", "dislocation": "basal 30° Shockley partial", "burgers_vector": "1/3⟨1-100⟩, 1.78 Å long", "line": "⟨11-20⟩", "glide_plane": "(0001)", "core": "C core", "form": "glide set, with its core atoms paired along the line", "defect": "P in place of Si", "series": ["Substitutes for Si, and its vacancy, at the basal 30° Shockley partial (C core) in 4H-SiC, by defect", "P in place of Si at the dislocations of 4H-SiC, by dislocation"], "definition": "The defect's energy in the perfect crystal less that at its best place found at the core, each over the same cell without it, so that a positive value means attraction. The defect is defined by the atoms added and removed, and may take any shape. The main value has the Fermi level at the middle of each method's own gap, and on each side the charge that HSE06 makes stable there, among those found. The cores' own bands keep their filling.", "cell": "A periodic cell of 896 atoms, 12.3 Å long along the line, has two straight dislocations of opposite sign, joined by a ribbon of single Shockley stacking fault. Each lies 17 Å from the nearest other, and the cell was strained to cancel its mean stress, except along the line. The two cores are chemically unlike. One dislocation takes the defect.", "method": "Plane-wave PAW DFT in our DFT code, at 0 K, with no vibrations or spin–orbit coupling. Every run has a cutoff of 330 eV (the middle of its fade, and below the program's default for many elements) and Gaussian smearing of 0.01 eV. r²SCAN relaxed the structures, at its own lattice. The values in HSE06 and a dielectric-dependent r²SCAN hybrid (15.1% exact exchange, which is 1/ε∞ in r²SCAN) are single points on those. Each supercell's energy follows our DFT code's search for lower electronic states, magnetic ones included. The reference is a perfect supercell of 896 atoms with the same length along the line. Forces are under 0.02 eV/Å, at the k-point (¼, ¼, ¼). Charged cells have Kumagai and Oba's correction, with r²SCAN's static permittivity (a mean of 10.0), and the two cells are aligned by the potential at the atoms farthest from the cores. A charge counts only where our own test finds its carriers bound to the defect, and not spread through the cell or along a core. A carrier that only a hybrid's own relaxation would trap is missed.", "search": "At the core the learned potential PET-MAD made 68 relaxations, from unlike sites and from random leaps. At each charge of the main search another learned potential relaxed 48 starts. DFT relaxed 23 structures: the lowest of those and some sites picked for their strain or bonding, and at other charges its own lowest and some with a bond opened. The perfect crystal was searched likewise, with 6 in DFT.", "known_errors": "This kind of calculation missed its small check against measurements. In Si, r²SCAN binds neutral O 44% and neutral B 90% more strongly than measured, and neutral Au 53% more weakly, though measurements average over sites. A weaker check of sites, mostly against images of nitride alloys, passed with 9 of 10: in eight cases in GaN, AlN and diamond (four from one experiment) r²SCAN puts the solute on the observed side of the core, as its size alone would, and in GaN it picks the dislocation that gathers more Al, but not the one that gathers more Mg. Binding energies in other hosts, and the charge levels, are unchecked. In 15 repeats, a cell with 1.8 times the atoms changed r²SCAN's binding by 0.025 eV (3%) on average, and by up to 0.08 eV (20%) for a charged dopant in GaAs. In 5, a longer line changed it by 0.016 eV (1%) on average. In 29 random cases, two searches from different seeds, one twice as wide and neither with exchanges of atoms, gave main values within 0.05 eV in 25. For a vacancy and an interstitial in SiC they differed by 0.6 and 0.7 eV (19 and 66%). In 6 cases the energy at some charge differed by over 0.1 eV, so the other charges and the levels are less sure. On 67 bindings in 14 semiconductors, r²SCAN in VASP differed by 0.024 eV (2%) on average, and at most by 0.18 eV (43%), for Cu in InP. That leaves out five in which VASP ended in another spin state, and those in which it gave no value. In 58 tests of r²SCAN, PBEsol and RPBE on small cells, these settings gave forces within 0.5% of those at 600 eV with the default cores.", "charge": {"at_the_core": 1, "in_the_perfect_crystal": 1}, "binding_energy_eV": {"r²SCAN": 0.31, "HSE06": 0.32, "dielectric-dependent r²SCAN hybrid": 0.31}, "agreement": "All find attraction. They span 0.01 eV, or 3% of their mean size.", "by_charge": {"+1": {"r²SCAN at the core": "4 C at 1.75–1.84 Å, 0.0 μB", "r²SCAN in the perfect crystal": "4 C at 1.82 Å, 0.0 μB", "binding_eV": {"r²SCAN": 0.31, "HSE06": 0.32}}, "0": {"r²SCAN at the core": "4 C at 1.71–1.85 Å, 1.0 μB", "r²SCAN in the perfect crystal": "leaves electrons in a band"}, "−1": {"r²SCAN at the core": "4 C at 1.70–1.85 Å, 0.0 μB", "r²SCAN in the perfect crystal": "leaves electrons in a band"}, "−3": {"r²SCAN at the core": "leaves electrons in a band", "r²SCAN in the perfect crystal": "not calculated"}}, "charge_levels": {"about": "Transitions between the charges that count, in eV above the perfect crystal's valence edge, so with no shallow, hydrogen-like ones. HSE06 has only the charges that r²SCAN makes stable in or near its gap, at the core or in the crystal. The core's are given only within the window in which the clean core stays neutral, as judged by the clean array's bands and by opening a bond to trap two carriers. Here it's narrowed by a deeper trap, which separate runs found by relaxing a guest's charged form without the guest.", "r²SCAN": {"crystal's_gap": 2.61, "in_the_perfect_crystal": "none found", "window": [0.44, 1.7], "at_the_core": {"+1/0": 1.11, "0/−1": 1.52}, "binding_eV_with_the_Fermi_level_at_the_window's_ends": [0.31, 1.07]}, "HSE06": {"crystal's_gap": 3.14, "in_the_perfect_crystal": "none found", "window": [0.46, 2.39], "at_the_core": {"+1/0": 1.82, "0/−1": 1.87}, "binding_eV_with_the_Fermi_level_at_the_window's_ends": [0.32, 1.4]}}, "by_place": {"about": "r²SCAN's binding at each unlike place that it relaxed, with the charge +1 there and in the perfect crystal. The crystal has hexagonal and cubic sites, and the reference is the lower, so a place of the other sort includes their difference.", "columns": ["x from the core's middle (Å)", "y", "the clean site's volume (% over the crystal's)", "nearest atoms", "binding (eV)"], "rows": [[-4.3, 0.3, -3.1, "4 C at 1.75–1.84 Å", 0.31], [-1.7, 0.3, -1.4, "4 C at 1.77–1.87 Å", 0.3], [0.0, -2.3, -1.3, "4 C at 1.77–1.86 Å", 0.2], [1.6, 0.3, 1.2, "4 C at 1.77–1.87 Å", 0.19], [4.3, 0.3, -0.8, "4 C at 1.76–1.85 Å", 0.19], [-8.5, 7.9, -0.7, "4 C at 1.82–1.83 Å", -0.03, "between the dislocations"], [-1.6, 0.3, 9.1, "4 C at 1.83–1.90 Å", -0.16], [1.6, 0.3, 11.6, "4 C at 1.84–1.91 Å", -0.26]]}, "structures_in_r²SCAN": {"about": "Of the main states. Atoms are given in Å from the guest, with z along the line, and at the core y normal to (0001). The crystal's nearest neighbours are 1.89 Å apart. A Löwdin charge depends on its basis, and suits only a comparison of the two places.", "clean_core": {"period_ang": 6.16, "in_6.16_ang_of_line": {"rings_of_3_4_5_or_7_atoms": {"5": 3}, "atoms_without_their_four_usual_neighbours": {"C bonded to 1 C and 3 Si": 2}}, "shortest_and_longest_bonds_ang": {"Si–C": [1.81, 1.98], "C–C": [1.74, 1.74]}, "least_and_greatest_bond_angle_deg": [89, 128]}, "at_the_core": {"ang_from_the_core's_middle": 4.3, "side": "level with its middle", "clean_site's_Voronoi_volume_percent_over_the_crystal's": -3.1, "clean_site's_neighbours": {"C": 4}, "electron's_potential_energy_at_the_clean_site_over_the_far_atoms'_eV": 0.3, "nearest_atoms": "4 C at 1.75–1.84 Å", "ang_off_its_site": 0.02, "host_atoms_that_moved_over_0.3_bonds": 0, "Lowdin_charge_e": 1.31, "moment_added_to_the_cell_muB": 0.0, "charge_correction_eV": 0.07, "atoms": ["P 0.00 0.00 0.00", "C 1.63 -0.64 -0.07", "C -0.84 -0.61 1.48", "C 0.15 1.82 0.14", "C -0.83 -0.60 -1.52", "Si -1.63 2.53 0.13", "Si -2.63 0.02 -1.53", "Si -2.63 0.02 1.55", "Si 1.10 2.50 -1.37", "Si -0.94 -2.54 1.43", "Si 1.66 -2.57 -0.17", "Si 2.73 -0.04 1.39", "Si 2.65 -0.02 -1.54", "Si 0.10 0.00 3.07", "Si 0.10 0.00 -3.10", "Si -0.94 -2.53 -1.64", "C -0.10 -3.17 -0.13", "Si 1.12 2.48 1.74"]}, "in_the_perfect_crystal": {"nearest_atoms": "4 C at 1.82 Å", "ang_off_its_site": 0.0, "host_atoms_that_moved_over_0.3_bonds": 0, "Lowdin_charge_e": 1.3, "moment_added_to_the_cell_muB": 0.0, "charge_correction_eV": 0.07, "atoms": ["P 0.00 0.00 0.00", "C -1.71 -0.61 0.00", "C 0.86 -0.61 1.49", "C 0.86 -0.61 -1.49", "C 0.00 1.82 0.00", "Si -2.66 0.01 1.55", "Si 2.68 0.01 1.53", "Si -2.66 0.01 -1.55", "Si 2.68 0.01 -1.53", "Si -0.01 0.01 3.08", "Si -0.01 0.01 -3.08", "Si -0.90 2.51 1.55", "Si -0.90 2.51 -1.55", "Si 1.80 2.51 0.00", "Si -1.77 -2.54 0.00", "Si 0.88 -2.54 -1.53", "Si 0.88 -2.54 1.53", "C 0.00 -3.16 0.00"]}}, "run_times": ["r²SCAN relaxation of the host alone in the dipole's cell, with a search for lower electronic states, in our DFT code (896 atoms): 552 s on 32 vCPUs (AMD EPYC).", "a search of a defect's sites and shapes, with the learned potential PET-MAD, 2 runs (896 atoms): 225 to 338 s each on 16 vCPUs (AMD EPYC).", "r²SCAN relaxation of the defect in the dipole's cell, with a search for lower electronic states, in our DFT code, 21 runs (896 atoms): 555 to 3,353 s each on 32 vCPUs (AMD EPYC, Intel Xeon).", "relaxations with a learned potential, and not DFT, 7 runs (896 atoms): 9 to 26 s each on one shared H100.", "r²SCAN relaxation of the defect in the dipole's cell, with a search for lower electronic states, in our DFT code, 2 runs (896 atoms): 46 to 199 s each on one H100.", "r²SCAN relaxation of the host after the guest has left, in the dipole's cell, with a search for lower electronic states, in our DFT code, 2 runs (896 atoms): 904 to 998 s each on 32 vCPUs (AMD EPYC).", "HSE06 single point of the defect in the dipole's cell, with a search for lower electronic states, in our DFT code (896 atoms): 60 s on one H100.", "HSE06 single point of the host alone in the dipole's cell, with a search for lower electronic states, in our DFT code (896 atoms): 57 s on one H200.", "HSE06 single point of the defect in the dipole's cell, with a search for lower electronic states, in our DFT code, 2 runs (896 atoms): 61 to 65 s each on one H200.", "r²SCAN relaxation of carriers that the clean core traps, in the dipole's cell, with a search for lower electronic states, in our DFT code, 2 runs (896 atoms): 652 to 792 s each on 32 vCPUs (AMD EPYC).", "HSE06 single point of carriers that the clean core traps, in the dipole's cell, with a search for lower electronic states, in our DFT code (896 atoms): 57 s on one H200.", "dielectric-dependent r²SCAN hybrid single point of the defect in the dipole's cell, with a search for lower electronic states, in our DFT code (896 atoms): 84 s on one H100.", "dielectric-dependent r²SCAN hybrid single point of the host alone in the dipole's cell, with a search for lower electronic states, in our DFT code (896 atoms): 78 s on one H200.", "r²SCAN relaxation of the host alone in the perfect supercell, with a search for lower electronic states, in our DFT code (896 atoms): 455 s on 32 vCPUs (AMD EPYC).", "r²SCAN relaxation of the defect in the perfect supercell, with a search for lower electronic states, in our DFT code, 6 runs (896 atoms): 683 to 2,020 s each on 32 vCPUs (AMD EPYC).", "HSE06 single point of the defect in the perfect supercell, with a search for lower electronic states, in our DFT code (896 atoms): 58 s on one H200.", "HSE06 single point of the host alone in the perfect supercell, with a search for lower electronic states, in our DFT code (896 atoms): 61 s on one H200.", "dielectric-dependent r²SCAN hybrid single point of the defect in the perfect supercell, with a search for lower electronic states, in our DFT code (896 atoms): 80 s on one H200.", "dielectric-dependent r²SCAN hybrid single point of the host alone in the perfect supercell, with a search for lower electronic states, in our DFT code (896 atoms): 88 s on one H100."]}